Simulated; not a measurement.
{"formula": "AgBiP2Se6", "space_group": "R-3", "property": "lattice thermal conductivity", "of": {"temperature_K": 600}, "method": {"name": "the phonons' Boltzmann equation with three-phonon, four-phonon and isotope scattering, and wave-like tunnelling between branches, on forces from r²SCAN+rVV10", "program": "The DFT code, phono3py 4.13 and FourPhonon 1.3, with our own scripts for the force constants", "known_error": "In our tests near 300 K, some in PBEsol, crystals that were too anharmonic for this method or had imaginary modes came out at 0.3 to 4 times the measured value."}, "notes": ["An element's sites are numbered in the order in which the structure lists them.", "Wavevectors q are in the reciprocal axes of the conventional cell.", "The vibrations are calculated without spin–orbit coupling, which can shift them with such heavy atoms.", "The remaining notes are on the crystal's structure and ground state.", "r²SCAN+rVV10 puts Cu's and Ag's filled d levels too high, so such a compound's gap is typically 0.6 to 1.1 eV too narrow, and can close.", "With spin–orbit coupling a gap in r²SCAN+rVV10 is usually too narrow, so it needn't be nearer the real one than the gap without."], "caution": "Some of these results are doubtful; see the notes after them.", "values": {"conductivity_W_per_m_K": null}, "structure": {"cell": {"a": 6.665, "c": 40.044}, "sites": [["Ag", "6c", 0, 0, 0.0932], ["Bi", "6c", 0, 0, 0.4125], ["P", "6c", 0, 0, 0.2223], ["P", "6c", 0, 0, 0.2789], ["Se", "18f", 0.0009, 0.3746, 0.6274], ["Se", "18f", 0.0113, 0.6475, 0.8716]], "relaxed_in": "r²SCAN+rVV10", "starting_structure": "a measured one from the Crystallography Open Database"}, "ground_state": {"method": "r²SCAN+rVV10", "program": "dft", "energy_above_hull_meV_per_atom": 0, "magnetic_order": "none"}, "notes_on_the_results": {"notes": ["The conductivity isn't settled, since at 600 K the calculated widths of its phonons are on average 32.4% of their frequencies, counting none as over 100%, and we trust this perturbation theory only up to 8%. Without four-phonon scattering, whose calculated rates are unsure once they are so high, the mean width would be 17.1%. The fitted force constants give no imaginary phonon.", "Much of the heat would pass by tunnelling between modes, which this method overestimates in a crystal of weakly bound layers, chains or molecules. The solution itself came to 0.27 W/(m K), as a mean over directions. That and the figures below may be far off, and count as no values. In our tests, crystals that were too anharmonic mostly came out at 0.4 to 0.9 times their measured conductivities, but CuI at 4 times. The force constants were fitted to the forces in 70 randomly displaced supercells, with Born charges found by perturbation theory with r²SCAN.", "By direction, the solution came to 0.29 W/(m K) in the plane of a and b, and 0.21 along c. The lowest isn't settled, since much of it is tunnelling between modes, which this method overestimates across weakly bound layers or chains.", "The heat capacity is 1.58 MJ/(m³ K). In displacements as large as classical thermal motion's, the cubic forces are 27% of the harmonic ones. The strongest bonds set that figure, which says little of a loosely held atom. Over all the modes, most of which carry little heat, the phonons' widths are on average 32.4% of their frequencies, and would be 17.1% without four-phonon scattering. Four-phonon collisions make 43% of the scattering of those that carry the heat.", "Half of the heat is carried by phonons below 15 cm⁻¹, and nine tenths below 147, in a spectrum that reaches 453 and whose widest gap runs from 298 to 424. Half is carried by free paths of over 3.3 nm, in modes that hold 0.29% of the heat capacity. Half is carried by phonons that are faster than 1.4 km/s, and half by those that live longer than 2.2 ps. These medians follow whichever modes still carry the heat, so more scattering can raise them.", "By frequency, in steps of 50 cm⁻¹ from zero, the shares of the heat are 82, 5, 4, 3, 0, 0, 0, 0 and 6%. By branch, counted from the lowest at each wavevector, the first 6 carry 28, 18, 17, 1, 1 and 6%, and the other 54 together 29%.", "These are the 8 modes with the largest shares of the heat on this mesh of 441 wavevectors, each with its number of equivalent wavevectors, its frequency, speed and lifetime, and their joint share: branch 3 at q = (0, 0, 1/3), ×2, 6 cm⁻¹, 2.2 km/s, 59 ps, 11.3%; branch 1 at q = (1/7, 0, 1/3), ×6, 10 cm⁻¹, 1.3 km/s, 5.7 ps, 4.2%; branch 1 at q = (0, 1/7, 1/3), ×6, 10 cm⁻¹, 1.3 km/s, 5.4 ps, 3.7%; branch 3 at q = (0, 0, 2/3), ×2, 12 cm⁻¹, 2.1 km/s, 16 ps, 3.6%; branch 1 at q = (1/7, 0, 2/3), ×6, 13 cm⁻¹, 1.5 km/s, 4.5 ps, 3.4%; branch 1 at q = (0, 0, 1/3), ×2, 4 cm⁻¹, 1.4 km/s, 43 ps, 3.1%; branch 2 at q = (0, 0, 1/3), ×2, 4 cm⁻¹, 1.4 km/s, 43 ps, 3.1%; branch 1 at q = (1/7, 0, 0), ×6, 9 cm⁻¹, 1.0 km/s, 6.0 ps, 3.0%. The modes nearest Γ also stand for the longer waves that the mesh misses, so their shares, and those of the lowest frequencies, depend on the mesh. The four-phonon rates are sampled at random, so the lifetime and share of a mode that is scattered mostly that way can be far off.", "It would be 28% higher without four-phonon scattering, the same with one isotope of each element, and the same by relaxation times. Tunnelling between modes gives 81% of it, or 0.22 W/(m K), which is left out of the shares of the heat above. In grains of 100 nm, whose walls scatter every phonon, it is 0.26 W/(m K), or 96% as much. Of the heat in those grains, tunnelling aside, half is carried below 16 cm⁻¹ and nine tenths below 158, and the lowest three branches carry 61%. Tunnelling isn't calculated again for the mean values without four-phonon scattering, with one isotope of each element and in grains, but is held at 0.22 W/(m K).", "By the fitted force constants, the lowest optical mode at Γ is 20 cm⁻¹, with 47% of its kinetic energy on Ag, 33% on Se (18% on Se2 and 15% on Se1) and 19% on Bi; and the lowest mode of the waves that double the cell, at q = (0, 0, 3/2), is 15 cm⁻¹, moving the atoms mostly perpendicular to c, with 50% of its kinetic energy on Se (29% on Se2 and 21% on Se1), 24% on Bi and 19% on Ag. Under 40 cm⁻¹ the fit can be off by tens of cm⁻¹, and can hide a weak instability.", "At 600 K its phonons are strongly damped. Heat then also shifts their frequencies, which is left out, and can change the value by a third or more.", "A separate calculation of its harmonic spectrum, by frozen waves, found no imaginary mode at its own wavevectors.", "The remaining notes are on the crystal's structure and ground state.", "The ground state's band edges weren't searched for again with spin–orbit coupling, so its gap with that may be too wide."]}, "run_times": {"this_property": ["Drawing of randomly displaced supercells: 2 s on 4 vCPUs (AMD EPYC).", "r²SCAN+rVV10 single point, 74 runs: from 20 s (80 atoms, 3 k-points) to 1.7 min (100 atoms, 4 k-points) on 16 vCPUs (AMD EPYC), summing to 54 min.", "r²SCAN DFPT permittivity and Born charges with their ground state (20 atoms, 32 k-points, further k-points of its own for the field's response): 3.0 min on 16 vCPUs (AMD EPYC).", "phono3py and FourPhonon, phonon Boltzmann transport with three-phonon scattering and randomly sampled four-phonon processes, after a fit of force constants to given forces (20 atoms, 441 three-phonon q-points): 8.2 min on 16 vCPUs (AMD EPYC).", "Together these used 17 vCPU-hours."]}}